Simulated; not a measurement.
{"title": "AsH₂C(CH₃)₃(g) → AsHC(CH₃)₃* + H*, at two neighbouring atoms of a step's edge (bare Si and bare Si) on otherwise H-covered Si(001)-2×1 with unrebonded SB steps", "sort": "dissociative adsorption", "process": "epitaxy on Si from the vapour, or its doping, pretreatment or contamination", "equation": "AsH₂C(CH₃)₃(g) → AsHC(CH₃)₃* + H*", "surface": "H-covered Si(001)-2×1 with unrebonded SB steps: a strip of the top layer, three dimers long, that repeats every eight surface spacings. The steps cross its dimer rows, and each atom of their edges keeps a dangling bond. Each dangling bond bears H, except at the reacting site. The site is two neighbouring atoms of a step's edge (Si and Si), which are bare. What it costs to uncover a site isn't counted. In the equation, * marks a group on the surface.", "molecules": ["tert-butylarsine"], "series": [{"series": "dissociative adsorption, as the face changes (reaction: AsH₂C(CH₃)₃(g) → AsHC(CH₃)₃* + H*; crystal: Si; cover of the other sites: H)", "what_changes": "the face", "here": "(001)-2×1 with unrebonded SB steps, at two neighbouring atoms of a step's edge (bare Si and bare Si)"}, {"series": "dissociative adsorption, as the reaction changes (crystal: Si; face: (001)-2×1 with unrebonded SB steps; cover of the other sites: H; at two neighbouring atoms of a step's edge (bare Si and bare Si))", "what_changes": "the reaction", "here": "AsH₂C(CH₃)₃(g) → AsHC(CH₃)₃* + H*"}], "method": {"slab": "The slab has 7 atomic layers, and was built at the bulk's r²SCAN+rVV10 lattice constants. Its lowest two layers are held, as is the underside's ending of H. The top's reconstruction and cover were chosen, and weren't tested against others. For this record DFT relaxed all but the 128 held atoms of the slab's 302 (Si₂₀₄H₉₈), in a periodic cell of 15.37 by 30.75 Å at 90° (4.73 nm²) that is 27.5 Å high.", "dft": "Plane-wave PAW DFT in our DFT code, with a cutoff of 510 eV (around which the plane waves fade out), the single k-point (0.25, 0.25), Gaussian smearing of 0.02 eV and a dipole correction. Each gas is one molecule in a box, at the same cutoff. Structures were converged on r²SCAN+rVV10's own forces, to 0.03 eV/Å unless a doubt says otherwise, by our optimiser, in which a learned potential only chooses the next point. Each energy is then a single point with a search for lower electronic states, magnetic ones included. The values in HSE06-D3(BJ), rev-vdW-DF2 and RPBE are such single points on r²SCAN+rVV10's structures, and not those methods' own minima or saddles. RPBE has no dispersion term, so can put a state that dispersion binds, as it does a large adsorbed molecule, far too high.", "search": "Paths were searched with the potential PET-MAD (PET-MAD-S 1.6, learned from r²SCAN without spin), with D3(BJ) added. From 2 choices of reacting atoms it relaxed 112 poses with the bonds half made, tried to climb from 16 of them to saddles, and drove the bonds from 10 other starts, and found 15 paths, repeats included. DFT puts this surface lowest with parallel spins on its two bare atoms, but the potential knows no spin and searched on the closed shell's structure, so a radical's route could have been missed. 4 of the lowest paths were then tried in DFT. The record gives one that runs downhill from the gas if there is one, and otherwise the lowest, preferring those without side reactions. Each saddle has a negative curvature in DFT, and was followed down on both sides. A lower path, or another reaction altogether, may exist. Any barrier between the gas and the path's start wasn't searched for in DFT.", "zero_point_terms": "They are harmonic, from the vibrations of 13 atoms at and around the reacting bonds, with all the others held. Each is for r²SCAN+rVV10's own states, and needn't suit a method whose value is between others. None is given for a value whose free molecule isn't wholly among those atoms.", "warnings": "The optimiser's points go through the program's interface for dynamics, which can warn of a trajectory's energy whenever the search jumps to an unrelated structure. A real change of electronic state at a given structure shows against its single point, and is then listed as a doubt."}, "known_errors": ["This sort of step missed our check against measurements. Against 3 measured activation energies of hydrides' and HCl's sticking on Si(001) and Ge(001), with zero-point terms added and the lowest of our mechanisms for each, r²SCAN+rVV10 was off by 0.33 eV on average (98% of their mean size), and too low in each. On the same structures the error was 0.26 eV (77%) in HSE06-D3(BJ), 0.21 eV (62%) in rev-vdW-DF2, 0.19 eV (57%) in RPBE. An apparent activation energy of sticking is only a rough measure of the saddle's energy from the gas.", "In 94 random steps of this kind, a second search with two to four times the tries found a path more than 0.1 eV lower, or one with no barrier, in 6, where barriers averaged 1.0 eV. Six slower ones hadn't ended, and neither search can find a mechanism that wasn't among its routes.", "On our structures, mostly of non-metals, VASP's single points repeated 133 of r²SCAN+rVV10's barriers to 0.008 eV on average (1% of their mean size), and 159 reaction energies to 0.012 eV (1%). A finer k-mesh moved such values by under 0.01 eV on average (under 1%), and by 0.17 eV at most.", "Energies are electronic ones, extrapolated to no smearing, with no zero-point, thermal or entropy terms and no spin–orbit coupling. They hold for this slab and coverage, and the slab's size wasn't varied for this case."], "doubts": ["Some of these results are doubtful; see the notes after them."], "reacting_bonds": {"site_and_mechanism": "AsHC(CH₃)₃ goes to a surface Si atom and H to the other", "bonds_to_form": ["As303–Si27", "H317–Si28"], "bonds_to_break": ["As303–H317"]}, "outcome": "One saddle was found on the path.", "values": [{"quantity": "barrier", "definition": "The energy of the saddle less that of the path's start.", "eV": {"r²SCAN+rVV10": 0.13, "HSE06-D3(BJ)": 0.12, "rev-vdW-DF2": 0.11, "RPBE": 0.07}, "agreement": "The slab's 3 methods with dispersion span 0.02 eV, or 15% of r²SCAN+rVV10's value.", "zero_point_term_to_add_eV": {"r²SCAN+rVV10": -0.06}}, {"quantity": "saddle's energy from the gas", "definition": "The energy of the saddle less that of the reactants apart. It's negative where the saddle lies below the gas's level.", "eV": {"r²SCAN+rVV10": -0.96, "HSE06-D3(BJ)": -1.3, "rev-vdW-DF2": -1.03, "RPBE": -0.05}, "agreement": "The slab's 3 methods with dispersion agree on the sign, and span 0.34 eV, or 35% of r²SCAN+rVV10's value. RPBE, without dispersion, has the same sign as r²SCAN+rVV10."}, {"quantity": "reverse barrier", "definition": "The energy of the saddle less that of intermediate 1.", "eV": {"r²SCAN+rVV10": 1.64, "HSE06-D3(BJ)": 1.55, "rev-vdW-DF2": 1.57, "RPBE": 1.49}, "agreement": "The slab's 3 methods with dispersion span 0.09 eV, or 5% of r²SCAN+rVV10's value.", "zero_point_term_to_add_eV": {"r²SCAN+rVV10": -0.06}}, {"quantity": "adsorption energy", "definition": "The energy of the path's start less that of the reactants apart. It's negative where the gas binds. In that state Si27–As303 formed already, though none of the step's bonds has parted. Only places near the reacting sites were searched.", "eV": {"r²SCAN+rVV10": -1.09, "HSE06-D3(BJ)": -1.42, "rev-vdW-DF2": -1.14, "RPBE": -0.12}, "agreement": "The slab's 3 methods with dispersion agree on the sign, and span 0.33 eV, or 30% of r²SCAN+rVV10's value. RPBE, without dispersion, has the same sign as r²SCAN+rVV10."}, {"quantity": "reaction energy", "definition": "The energy of the path's end less that of the reactants apart. It's negative where the step releases energy. The product is the minimum in which this path ends, and may not be the lowest.", "eV": {"r²SCAN+rVV10": -2.5, "HSE06-D3(BJ)": -2.74, "rev-vdW-DF2": -2.5, "RPBE": -1.44}, "agreement": "The slab's 3 methods with dispersion agree on the sign, and span 0.24 eV, or 10% of r²SCAN+rVV10's value. RPBE, without dispersion, has the same sign as r²SCAN+rVV10."}, {"quantity": "reaction energy to the lowest product found", "definition": "The same equation's energy, to the lowest product of a separate search over sites and conformers, which a learned potential proposed and DFT relaxed. No path to that product was calculated. This case's series take this value. Its route or site, before it relaxed: AsHC(CH₃)₃ goes to a surface Si atom and H to the other. In it Si27 is bonded to Si3, Si59, Si58 and As303; Si28 is bonded to H317, Si59, Si4 and Si60; As303 is bonded to H318, C304 and Si27; H317 is bonded to Si28.", "eV": {"r²SCAN+rVV10": -2.6, "HSE06-D3(BJ)": -2.84, "rev-vdW-DF2": -2.6, "RPBE": -1.54}, "agreement": "The slab's 3 methods with dispersion agree on the sign, and span 0.24 eV, or 9% of r²SCAN+rVV10's value. RPBE, without dispersion, has the same sign as r²SCAN+rVV10."}], "notes": ["Where two minima follow each other on the path, the saddle between them wasn't located. They can differ in conformation or in bonding.", "In the potential, 2 of the 15 paths that were found reached the product with no saddle.", "No rate is given, since the barrier or the vibrations that were calculated don't support one."], "states": {"about": "All of these are r²SCAN+rVV10's, unless a key names another method. An atom's number is its place in the cell, and a bonded neighbour is any atom within about 1.3 times the sum of the covalent radii, which at a saddle can be a mere contact. Energies count from the surface before the step, with any arriving gas far away. An imaginary wavenumber is from DFT's curvature along a direction that the optimiser's model gave, so its size is a lower limit. Stiff vibrations are the harmonic ones above 1300 cm⁻¹, of the atoms around the reacting bonds alone. Bader's charges are left out where their basins were doubtful, and on a slab with covalent bonds between like atoms, where their signs can mislead. Löwdin's are on another scale, and are too positive by the electrons that their orbitals miss, as their mean shows. Atoms' moments are Hirshfeld's. A slab's gap and edges are those of the whole thin slab at its k-points, surface states and underside included, so they aren't the material's own. Those points omit Γ, so they can overstate even the slab's gap, and serve only to compare states. Where a molecule has no bound empty level, its LUMO is a state of its box. The dipole is the whole cell's, and is positive where its positive end is on top.", "in_order": [{"state": "the surface before the step", "is": "a minimum", "stiff_vibrations_per_cm": [2158, 2165], "bonded_neighbours_Å": {"Si27": "Si59 2.32, Si3 2.34, Si58 2.35", "Si28": "Si59 2.32, Si4 2.34, Si60 2.35"}, "loewdin_charges_e": {"Si27": 0.01, "Si28": 0.01, "mean of all atoms": 0.04}, "moments_muB": {"cell": -2.0, "Si27": -0.59, "Si28": -0.59}, "gap_eV": {"r²SCAN+rVV10": 1.11, "HSE06-D3(BJ)": 1.45}, "band_edges_from_the_vacuum_eV": {"r²SCAN+rVV10": {"highest_filled": -5.06, "lowest_empty": -3.95}, "HSE06-D3(BJ)": {"highest_filled": -5.25, "lowest_empty": -3.8}}, "dipole_e_Å": 0.43}, {"state": "the arriving gas", "is": "a molecule of AsC₄H₁₁", "lengths_Å": {"As303–H317": 1.52}, "stiff_vibrations_per_cm": [2159, 2173], "bonded_neighbours_Å": {"As303": "H318 1.52, H317 1.52, C304 2.01", "H317": "As303 1.52"}, "loewdin_charges_e": {"As303": 0.2, "H317": 0.0, "mean of all atoms": 0.03}, "homo_lumo_gap_eV": {"r²SCAN+rVV10": 5.76, "HSE06-D3(BJ)": 5.99}}, {"state": "the path's start", "is": "a minimum", "energy_eV": -1.09, "lengths_Å": {"As303–Si27": 2.38, "H317–Si28": 3.48, "As303–H317": 1.5}, "stiff_vibrations_per_cm": [2120, 2156, 2224, 2259], "bonded_neighbours_Å": {"Si27": "Si3 2.35, Si59 2.35, Si58 2.37, As303 2.38", "Si28": "Si59 2.35, Si4 2.38, Si60 2.40", "As303": "H317 1.50, H318 1.50, C304 1.99, Si27 2.38", "H317": "As303 1.50"}, "loewdin_charges_e": {"Si27": 0.07, "Si28": -0.28, "As303": 0.55, "H317": 0.05, "mean of all atoms": 0.04}, "gap_eV": {"r²SCAN+rVV10": 1.38, "HSE06-D3(BJ)": 1.77}, "dipole_e_Å": 1.12}, {"state": "the saddle", "is": "a saddle", "energy_eV": -0.96, "lengths_Å": {"As303–Si27": 2.37, "H317–Si28": 2.28, "As303–H317": 1.57}, "angles_deg": {"H317–As303–Si27": 99, "As303–H317–Si28": 137}, "imaginary_wavenumber_per_cm": 50, "stiff_vibrations_per_cm": [1605, 2122, 2151, 2203], "bonded_neighbours_Å": {"Si27": "Si3 2.35, Si59 2.36, Si58 2.37, As303 2.37", "Si28": "Si59 2.36, Si4 2.38, Si60 2.39", "As303": "H318 1.50, H317 1.57, C304 2.01, Si27 2.37", "H317": "As303 1.57"}, "loewdin_charges_e": {"Si27": 0.08, "Si28": -0.26, "As303": 0.47, "H317": 0.04, "mean of all atoms": 0.04}, "gap_eV": {"r²SCAN+rVV10": 1.39, "HSE06-D3(BJ)": 1.77}, "dipole_e_Å": 1.06}, {"state": "intermediate 1", "is": "a minimum", "energy_eV": -2.6, "lengths_Å": {"As303–Si27": 2.38, "H317–Si28": 1.5, "As303–H317": 3.63}, "stiff_vibrations_per_cm": [2132, 2141, 2157, 2176], "bonded_neighbours_Å": {"Si27": "Si3 2.35, Si59 2.36, Si58 2.37, As303 2.38", "Si28": "H317 1.50, Si59 2.35, Si4 2.36, Si60 2.37", "As303": "H318 1.52, C304 2.03, Si27 2.38", "H317": "Si28 1.50"}, "loewdin_charges_e": {"Si27": 0.07, "Si28": 0.13, "As303": 0.13, "H317": -0.05, "mean of all atoms": 0.04}, "gap_eV": {"r²SCAN+rVV10": 1.97, "HSE06-D3(BJ)": 2.43}, "dipole_e_Å": 0.67}, {"state": "the path's end", "is": "a minimum", "energy_eV": -2.5, "lengths_Å": {"As303–Si27": 2.39, "H317–Si28": 1.49, "As303–H317": 3.12}, "stiff_vibrations_per_cm": [2151, 2161, 2167, 2193], "bonded_neighbours_Å": {"Si27": "Si3 2.35, Si59 2.36, Si58 2.40, As303 2.39", "Si28": "H317 1.49, Si59 2.35, Si60 2.36, Si4 2.36", "As303": "H318 1.51, C304 2.02, Si27 2.39", "H317": "Si28 1.49"}, "loewdin_charges_e": {"Si27": 0.06, "Si28": 0.14, "As303": 0.15, "H317": -0.05, "mean of all atoms": 0.04}, "gap_eV": {"r²SCAN+rVV10": 1.97, "HSE06-D3(BJ)": 2.43}, "dipole_e_Å": 0.63}]}, "structures": {"about": "Positions in Å of the reacting groups and the atoms that hold them, with the vacuum along +z. The slab is periodic in its plane, so two bonded atoms may be printed a cell apart. The minima and saddles are r²SCAN+rVV10's.", "the path's start": "Si3 8.48 15.53 14.95; Si4 10.88 15.33 14.94; Si27 7.78 13.71 13.66; Si28 11.44 13.20 14.02; Si58 5.73 13.49 12.48; Si59 9.75 13.40 12.41; Si60 13.33 13.48 12.57; As303 7.74 11.97 15.28; C304 7.59 12.21 17.25; C305 6.34 13.04 17.52; H306 6.21 13.16 18.60; H307 6.40 14.03 17.08; H308 5.44 12.55 17.13; C309 7.44 10.80 17.83; H310 7.35 10.88 18.91; H311 6.56 10.29 17.45; H312 8.32 10.18 17.62; C313 8.86 12.87 17.77; H314 8.79 12.96 18.85; H315 9.75 12.29 17.53; H316 8.99 13.88 17.36; H317 8.93 11.07 15.13; H318 6.58 11.06 15.00", "the saddle": "Si3 8.46 15.54 14.94; Si4 10.87 15.35 14.94; Si27 7.78 13.67 13.70; Si28 11.47 13.24 14.00; Si58 5.74 13.46 12.51; Si59 9.74 13.41 12.40; Si60 13.36 13.49 12.56; As303 8.36 12.16 15.43; C304 7.54 12.25 17.27; C305 6.17 12.89 17.15; H306 5.71 12.93 18.14; H307 6.23 13.92 16.77; H308 5.51 12.32 16.50; C309 7.43 10.80 17.75; H310 7.02 10.81 18.76; H311 6.75 10.22 17.12; H312 8.40 10.30 17.78; C313 8.48 13.05 18.16; H314 8.05 13.09 19.17; H315 9.46 12.58 18.24; H316 8.61 14.07 17.81; H317 9.92 12.32 15.39; H318 8.18 10.72 15.05", "the path's end": "Si3 8.42 15.51 14.96; Si4 10.83 15.42 14.99; Si27 7.80 13.52 13.89; Si28 11.49 13.50 13.78; Si58 5.79 13.44 12.57; Si59 9.60 13.39 12.39; Si60 13.46 13.50 12.48; As303 8.64 12.25 15.74; C304 7.14 11.87 17.04; C305 5.80 11.71 16.35; H306 5.03 11.42 17.07; H307 5.49 12.66 15.91; H308 5.82 10.96 15.56; C309 7.55 10.58 17.76; H310 6.83 10.38 18.56; H311 7.55 9.72 17.09; H312 8.54 10.66 18.21; C313 7.09 13.02 18.03; H314 6.35 12.80 18.81; H315 8.06 13.18 18.52; H316 6.80 13.96 17.55; H317 11.56 12.28 14.64; H318 8.65 10.88 15.07"}, "notes_on_the_results": {"doubts": ["The total spin changes between the reactants apart and the path's start. The crossing between the spin states wasn't calculated, and may lie higher or slow the step."]}, "run_times": ["relaxations with the learned potential PET-MAD and D3(BJ) (302 atoms): 51 s on 8 vCPUs (AMD EPYC).", "r²SCAN+rVV10 relaxation in our DFT code, with the learned potential PET-MAD choosing the steps, 2 runs (302 atoms): 612 to 679 s each on 16 vCPUs (AMD EPYC).", "a run of our DFT code that needed more memory, 4 runs (302 to 318 atoms): 160 to 2,099 s each on 16 vCPUs (AMD EPYC).", "r²SCAN+rVV10 single point in our DFT code, with a search for lower electronic states, 13 runs (302 to 318 atoms): 254 to 929 s each on 32 vCPUs (AMD EPYC, Intel Xeon).", "r²SCAN+rVV10 single point in our DFT code, with a search for lower electronic states (302 atoms): 1,069 s on 16 vCPUs (AMD EPYC).", "search for the step's paths with the learned potential PET-MAD and D3(BJ) (318 atoms): 3,132 s on 16 vCPUs (Intel Xeon).", "r²SCAN+rVV10 relaxation in our DFT code, with the learned potential PET-MAD choosing the steps, 8 runs (302 to 318 atoms): 476 to 830 s each on 32 vCPUs (AMD EPYC, Intel Xeon).", "r²SCAN+rVV10 relaxation of a molecule in our DFT code, with the learned potential PET-MAD choosing the steps (16 atoms): 36 s on 8 vCPUs (AMD EPYC).", "r²SCAN+rVV10 single point of a molecule in our DFT code, with a search for lower electronic states (16 atoms): 24 s on 8 vCPUs (AMD EPYC).", "a run of our DFT code that needed more memory (318 atoms): 2,573 s on 32 vCPUs (AMD EPYC).", "r²SCAN+rVV10 search for saddles and their ends in our DFT code, with the learned potential PET-MAD choosing the steps (318 atoms): 13,957 s on 60 vCPUs (Intel Xeon).", "search for the lowest product with the learned potential PET-MAD and D3(BJ) (318 atoms): 1,301 s on 16 vCPUs (AMD EPYC).", "rev-vdW-DF2 single point in our DFT code, with a search for lower electronic states, 2 runs (302 to 318 atoms): 272 to 526 s each on 32 vCPUs (AMD EPYC, Intel Xeon).", "RPBE single point in our DFT code, with a search for lower electronic states (318 atoms): 322 s on 16 vCPUs (AMD EPYC).", "HSE06-D3(BJ) single point in our DFT code, with a search for lower electronic states (318 atoms): 67 s on one H100.", "ωB97M-V single point in our DFT code, with a search for lower electronic states (318 atoms): 335 s on one H100.", "rev-vdW-DF2 single point of a molecule in our DFT code, with a search for lower electronic states (16 atoms): 18 s on 8 vCPUs (AMD EPYC).", "RPBE single point of a molecule in our DFT code, with a search for lower electronic states (16 atoms): 15 s on 8 vCPUs (AMD EPYC).", "HSE06-D3(BJ) single point of a molecule in our DFT code, with a search for lower electronic states (16 atoms): 27 s on 8 vCPUs (AMD EPYC).", "RPBE single point in our DFT code, with a search for lower electronic states (302 atoms): 393 s on 32 vCPUs (Intel Xeon).", "HSE06-D3(BJ) single point in our DFT code, with a search for lower electronic states (302 atoms): 43 s on one H200.", "rev-vdW-DF2 single points on 4 structures in our DFT code, with a search for lower electronic states (318 atoms): 714 s on 32 vCPUs (AMD EPYC).", "RPBE single points on 4 structures in our DFT code, with a search for lower electronic states (318 atoms): 774 s on 32 vCPUs (AMD EPYC).", "HSE06-D3(BJ) single points on 4 structures in our DFT code, with a search for lower electronic states (318 atoms): 224 s on one H200.", "r²SCAN+rVV10 force constants by finite differences in our DFT code, 4 runs (318 atoms): 4,373 to 6,678 s each on 16 vCPUs (AMD EPYC, Intel Xeon).", "r²SCAN+rVV10 force constants by finite differences in our DFT code (16 atoms): 74 s on 8 vCPUs (AMD EPYC).", "r²SCAN+rVV10 force constants by finite differences in our DFT code (302 atoms): 2,701 s on 32 vCPUs (AMD EPYC)."]}